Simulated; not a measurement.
{"formula": "Sr3(PO4)2", "space_group": "R-3m", "property": "relaxed structure and ground state", "method": {"name": "rev-vdW-DF2", "program": "VASP 6.6.1", "in_general": "The crystal is relaxed with density functional theory in VASP, a plane-wave PAW code, using rev-vdW-DF2, a nonlocal van der Waals functional, with spin. DFT starts from a learned potential's guess (PET-MAD or PET-OMat) where that lies near the starting structure, and from the starting structure too where the guess goes far. A few collinear magnetic orders are tried wherever a moment survives, and the relaxation keeps the starting symmetry unless such an order lowers it. All this is at 0 K, for perfectly ordered crystals, without zero-point energy, spin–orbit coupling or a Hubbard U. VASP gives the energies, forces and stresses, and our own optimiser moves the atoms and the cell, with the stress corrected for the finite cutoff."}, "values": {"volume_Å3_per_atom": 12.82, "density_g_per_cm3": 4.51, "formation_energy_eV_per_atom": -3.061, "band_gap_eV": 5.61, "least_direct_gap_eV": 5.78, "magnetic_order": "none"}, "structure": {"cell": {"a": 5.395, "c": 19.834}, "sites": [["Sr", "3a", 0, 0, 0], ["Sr", "6c", 0, 0, 0.2065], ["P", "6c", 0, 0, 0.4068], ["O", "6c", 0, 0, 0.329], ["O", "18h", 0.157, 0.843, 0.5666]], "relaxed_in": "rev-vdW-DF2", "starting_structure": "a measured one from the Crystallography Open Database", "before_relaxation": {"space_group": "R-3m", "cell": {"a": 5.388, "c": 19.786}, "sites": [["Sr", "3a", 0, 0, 0], ["Sr", "6c", 0, 0, 0.2067], ["P", "6c", 0, 0, 0.4065], ["O", "6c", 0, 0, 0.3284], ["O", "18h", 0.1562, 0.8438, 0.5669]]}}, "measured": ["Measured at 300 K: a = 5.388 Å and c = 19.786 Å (Ji et al., The Journal of Physical Chemistry C, 2015; COD 1529463). The relaxed volume is 0.5% larger. In the measured cell, the relaxed fractional coordinates put every atom within 0.02 Å of its measured place."], "notes_on_the_results": {"notes": ["Relaxed Sr₃(PO₄)₂: space group R-3m, 13 atoms in the primitive cell, 12.82 Å³ per atom, 4.51 g/cm³", "Neighbours: Sr1 has 12 O (6 at 2.58 and 6 at 3.12 Å). Sr2 has 10 O (1 at 2.43, 3 at 2.68 and 6 at 2.75 Å). P has 4 O (1 at 1.54 and 3 at 1.56 Å). O1 has 1 P at 1.54 Å and 4 Sr (1 at 2.43 and 3 at 3.12 Å). O2 has 1 P at 1.56 Å and 4 Sr (1 at 2.58, 1 at 2.68 and 2 at 2.75 Å). The shortest Sr–P distance is 3.29 Å and Sr–Sr 3.49 Å.", "Formation energy: −3.061 eV per atom, from fcc Sr (space group Fm-3m), black P (space group Cmce; measured enthalpies usually start from red P or else from white P, which lies higher) and O₂ molecules.", "Magnetism: no moments survive from a start with parallel spins.", "Band gap (rev-vdW-DF2): 5.61 eV, indirect, from the zone-boundary point k = (0, 0, 1.5) to Γ. The least direct gap is 5.78 eV, at Γ. Here k is in the reciprocal axes of the conventional cell."]}, "run_times": {"this_calculation": ["VASP, rev-vdW-DF2 single point, 2 runs (13 atoms): 44 s (36 k-points, spin-polarised, light settings) and 80 s (196 k-points) on 16 vCPUs (Intel Xeon).", "The learned potential PET-OMat, finite-difference Hessian to precondition DFT's relaxation (13 atoms): 15 s on 4 vCPUs (AMD EPYC).", "VASP, rev-vdW-DF2 relaxation (13 atoms, 36 k-points, 3 steps): 93 s on 16 vCPUs (AMD EPYC).", "VASP, rev-vdW-DF2 single point with band energies (13 atoms, 108 k-points, bands at 67 k-points): 1.9 min on 16 vCPUs (AMD EPYC).", "Together these used 89 vCPU-minutes."]}}